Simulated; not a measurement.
{"formula": "HfFeSi", "space_group": "Pnma", "property": "shifts of the vibrations at Γ with pressure", "method": {"name": "harmonic modes at Γ, from force constants by displacements in r²SCAN, in cells with 2% less and more volume, with the shape and atoms relaxed, in the same magnetic order", "program": "The DFT code, with our own scripts for the modes and their slopes", "known_error": "In our only test on a metal, Sb, the slope was nearly twice the measured one, while in 14 insulators without moments, half of 62 measured slopes, all under 10 cm⁻¹ per GPa, were met within 0.4."}, "notes": ["A Grüneisen parameter is −d ln ν/d ln V, and a slope is that times the frequency over the bulk modulus, both at zero pressure and 0 K.", "In our tests, two codes' Grüneisen parameters differed by up to 0.15 for lines above 170 cm⁻¹, and mostly by up to 0.4 for those from 90 to 150, and none under 90 was compared. For a line near 90 cm⁻¹ that pressure softens fast, they were −5.9 and −4.4.", "In our tests on 20 non-magnetic metals in r²SCAN, 1.5 times the k-points along each axis changed the highest line's Grüneisen parameter by 3% or less in 18, and by 10 and 14% in the other two.", "The k-points can move a metal's low modes far: in our tests a denser mesh raised one by half in one metal, and made a large imaginary one real in another.", "The values leave out spin–orbit coupling.", "The remaining notes are on the crystal's structure and ground state.", "r²SCAN can give a metal moments that are too large, or that the real one lacks, and can choose the wrong order."], "caution": "Some of these results are doubtful; see the notes after them.", "values": {"highest_mode_slope_cm-1_per_GPa": 3.6, "highest_mode_gruneisen_parameter": 1.51, "least_gruneisen_parameter_of_modes_from_50_cm-1": 1.3, "modes": [{"frequency_cm-1": 100, "symmetry": "Ag", "allowed_in": "Raman", "gruneisen_parameter": 2.1, "slope_cm-1_per_GPa": 1.3, "kinetic_energy_and_motion": "Hf 86%"}, {"frequency_cm-1": 102, "symmetry": "B1g", "allowed_in": "Raman", "gruneisen_parameter": 2.0, "slope_cm-1_per_GPa": 1.3, "kinetic_energy_and_motion": "Hf 89%"}, {"frequency_cm-1": 119, "symmetry": "Ag", "allowed_in": "Raman", "gruneisen_parameter": 1.5, "slope_cm-1_per_GPa": 1.1, "kinetic_energy_and_motion": "Hf 88%"}, {"frequency_cm-1": 127, "symmetry": "B3u", "allowed_in": "infrared", "gruneisen_parameter": 1.6, "slope_cm-1_per_GPa": 1.2, "kinetic_energy_and_motion": "Hf 96%"}, {"frequency_cm-1": 130, "symmetry": "B2g", "allowed_in": "Raman", "gruneisen_parameter": 1.5, "slope_cm-1_per_GPa": 1.2, "kinetic_energy_and_motion": "Hf 94%"}, {"frequency_cm-1": 133, "symmetry": "Au", "allowed_in": "neither Raman nor infrared", "gruneisen_parameter": 1.6, "slope_cm-1_per_GPa": 1.3, "kinetic_energy_and_motion": "Hf 100%"}, {"frequency_cm-1": 133, "symmetry": "B1u", "allowed_in": "infrared", "gruneisen_parameter": 1.3, "slope_cm-1_per_GPa": 1.1, "kinetic_energy_and_motion": "Hf 81%"}, {"frequency_cm-1": 142, "symmetry": "B3g", "allowed_in": "Raman", "gruneisen_parameter": 1.8, "slope_cm-1_per_GPa": 1.5, "kinetic_energy_and_motion": "Hf 100%"}, {"frequency_cm-1": 152, "symmetry": "B2g", "allowed_in": "Raman", "gruneisen_parameter": 1.6, "slope_cm-1_per_GPa": 1.5, "kinetic_energy_and_motion": "Hf 99%"}, {"frequency_cm-1": 167, "symmetry": "B3u", "allowed_in": "infrared", "gruneisen_parameter": 1.7, "slope_cm-1_per_GPa": 1.7, "kinetic_energy_and_motion": "Fe 63%, Hf 28%"}, {"frequency_cm-1": 171, "symmetry": "Au", "allowed_in": "neither Raman nor infrared", "gruneisen_parameter": 1.83, "slope_cm-1_per_GPa": 1.9, "kinetic_energy_and_motion": "Fe 93%"}, {"frequency_cm-1": 180, "symmetry": "B3g", "allowed_in": "Raman", "gruneisen_parameter": 2.0, "slope_cm-1_per_GPa": 2.2, "kinetic_energy_and_motion": "Fe 91%"}, {"frequency_cm-1": 182, "symmetry": "B2u", "allowed_in": "infrared", "gruneisen_parameter": 2.04, "slope_cm-1_per_GPa": 2.3, "kinetic_energy_and_motion": "Fe 71%, Hf 27%"}, {"frequency_cm-1": 184, "symmetry": "B1g", "allowed_in": "Raman", "gruneisen_parameter": 2.12, "slope_cm-1_per_GPa": 2.4, "kinetic_energy_and_motion": "Fe 91%"}, {"frequency_cm-1": 188, "symmetry": "B1u", "allowed_in": "infrared", "gruneisen_parameter": 1.85, "slope_cm-1_per_GPa": 2.1, "kinetic_energy_and_motion": "Fe 81%"}, {"frequency_cm-1": 200, "symmetry": "Ag", "allowed_in": "Raman", "gruneisen_parameter": 1.54, "slope_cm-1_per_GPa": 1.9, "kinetic_energy_and_motion": "Fe 73%"}, {"frequency_cm-1": 201, "symmetry": "B1u", "allowed_in": "infrared", "gruneisen_parameter": 1.48, "slope_cm-1_per_GPa": 1.8, "kinetic_energy_and_motion": "Fe 58%, Hf 32%"}, {"frequency_cm-1": 210, "symmetry": "B2g", "allowed_in": "Raman", "gruneisen_parameter": 1.9, "slope_cm-1_per_GPa": 2.4, "kinetic_energy_and_motion": "Fe 96%"}, {"frequency_cm-1": 227, "symmetry": "B3u", "allowed_in": "infrared", "gruneisen_parameter": 1.85, "slope_cm-1_per_GPa": 2.5, "kinetic_energy_and_motion": "Fe 94%"}, {"frequency_cm-1": 235, "symmetry": "Ag", "allowed_in": "Raman", "gruneisen_parameter": 1.49, "slope_cm-1_per_GPa": 2.1, "kinetic_energy_and_motion": "Fe 91%"}, {"frequency_cm-1": 255, "symmetry": "B2g", "allowed_in": "Raman", "gruneisen_parameter": 1.54, "slope_cm-1_per_GPa": 2.4, "kinetic_energy_and_motion": "Fe 93%"}, {"frequency_cm-1": 325, "symmetry": "B2g", "allowed_in": "Raman", "gruneisen_parameter": 1.83, "slope_cm-1_per_GPa": 3.6, "kinetic_energy_and_motion": "Si 91%; stretches Fe–Si"}, {"frequency_cm-1": 335, "symmetry": "B3u", "allowed_in": "infrared", "gruneisen_parameter": 1.56, "slope_cm-1_per_GPa": 3.2, "kinetic_energy_and_motion": "Si 89%; stretches Fe–Si"}, {"frequency_cm-1": 360, "symmetry": "Ag", "allowed_in": "Raman", "gruneisen_parameter": 1.63, "slope_cm-1_per_GPa": 3.6, "kinetic_energy_and_motion": "Si 78%, Fe 20%; stretches Fe–Si"}, {"frequency_cm-1": 360, "symmetry": "B1u", "allowed_in": "infrared", "gruneisen_parameter": 1.51, "slope_cm-1_per_GPa": 3.3, "kinetic_energy_and_motion": "Si 83%; stretches Fe–Si"}, {"frequency_cm-1": 378, "symmetry": "B2g", "allowed_in": "Raman", "gruneisen_parameter": 1.34, "slope_cm-1_per_GPa": 3.1, "kinetic_energy_and_motion": "Si 94%; stretches Fe–Si"}, {"frequency_cm-1": 383, "symmetry": "Ag", "allowed_in": "Raman", "gruneisen_parameter": 1.41, "slope_cm-1_per_GPa": 3.3, "kinetic_energy_and_motion": "Si 89%; stretches Fe–Si"}, {"frequency_cm-1": 383, "symmetry": "Au", "allowed_in": "neither Raman nor infrared", "gruneisen_parameter": 1.49, "slope_cm-1_per_GPa": 3.5, "kinetic_energy_and_motion": "Si 93%; stretches Fe–Si"}, {"frequency_cm-1": 384, "symmetry": "B3u", "allowed_in": "infrared", "gruneisen_parameter": 1.39, "slope_cm-1_per_GPa": 3.2, "kinetic_energy_and_motion": "Si 85%; stretches Fe–Si"}, {"frequency_cm-1": 389, "symmetry": "B3g", "allowed_in": "Raman", "gruneisen_parameter": 1.5, "slope_cm-1_per_GPa": 3.6, "kinetic_energy_and_motion": "Si 91%; stretches Fe–Si"}, {"frequency_cm-1": 389, "symmetry": "B1u", "allowed_in": "infrared", "gruneisen_parameter": 1.34, "slope_cm-1_per_GPa": 3.2, "kinetic_energy_and_motion": "Si 85%; stretches Fe–Si"}, {"frequency_cm-1": 392, "symmetry": "B2u", "allowed_in": "infrared", "gruneisen_parameter": 1.52, "slope_cm-1_per_GPa": 3.6, "kinetic_energy_and_motion": "Si 87%; stretches Fe–Si"}, {"frequency_cm-1": 393, "symmetry": "B1g", "allowed_in": "Raman", "gruneisen_parameter": 1.51, "slope_cm-1_per_GPa": 3.6, "kinetic_energy_and_motion": "Si 90%; stretches Fe–Si"}], "bulk_modulus_GPa": 164, "percent_change_of_axes_for_1_percent_of_volume": {"a": 0.31, "b": 0.35, "c": 0.34}}, "structure": {"cell": {"a": 6.523, "b": 3.618, "c": 7.575}, "sites": [["Hf", "4c", -0.0339, 0.25, 0.1757], ["Fe", "4c", 0.3687, 0.25, 0.9398], ["Si", "4c", 0.236, 0.25, 0.6265]], "relaxed_in": "r²SCAN", "starting_structure": "a calculated one from the Materials Project"}, "ground_state": {"method": "r²SCAN", "program": "dft", "energy_above_hull_meV_per_atom": 0, "magnetic_order": "ferromagnetic"}, "notes_on_the_results": {"notes": ["If it's really a metal, free electrons largely hide the infrared lines.", "A separate calculation of its harmonic spectrum, by frozen waves, found no imaginary mode at its own wavevectors."]}, "run_times": {"this_property": ["r²SCAN relaxation in a fixed cell, 6 runs (12 atoms, 500 k-points, spin-polarised): from 23 s (1 step) to 54 s (4 steps) on 16 vCPUs (AMD EPYC), summing to 4.1 min.", "r²SCAN finite-difference Γ-point phonons with their ground state, 3 runs (12 atoms, 500 k-points, spin-polarised): 15 to 18 min each on 16 vCPUs (AMD EPYC), summing to 51 min.", "Together these used 15 vCPU-hours."]}}